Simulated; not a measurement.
{"formula": "Rh2TiIn", "space_group": "Fm-3m", "property": "optical response and colour of a metal", "method": {"name": "r²SCAN", "program": "dft", "known_error": "In our tests on 21 metals, its reflectance near 633 nm missed the measured one by 4 percentage points in the median, but by 19 to 28 in copper, TiN and AuAl₂, and in an earlier test by 38 in VN."}, "notes": ["The spectrum is that of independent particles, without local fields or spin–orbit coupling. The free electrons' damping isn't calculated, but taken as 0.1 eV. The transitions between bands are smeared by 0.1 eV, and their lifetimes, which would smooth peaks and dips, are left out.", "A reflectance is a flat surface's at normal incidence, and the colour is that of its mirror reflection in daylight. They and ε are means over polarisations. The film is free-standing and has that mean ε, and the sunlight is AM1.5G. The sphere is far smaller than the wavelength, and a value for a range is a mean over photon energy. The dip is the lowest clear local minimum from 390 to 750 nm, and its place is only rough.", "The lowest plasmon is taken as the first energy at which ε₁ rises through zero with an ε₂ under 2, or under 5 if that zero is sharp. The strongest peak of energy loss can lie far higher."], "caution": "The crystal's structure or ground state is in some doubt; see the notes after the results.", "structure": {"cell": {"a": 6.285}, "sites": [["Rh", "8c", 0.25, 0.25, 0.25], ["Ti", "4a", 0, 0, 0], ["In", "4b", 0.5, 0.5, 0.5]], "relaxed_in": "r²SCAN", "starting_structure": "a calculated one from the Open Quantum Materials Database"}, "values": {"unscreened_plasma_energy_of_free_electrons_eV": 3.61, "lowest_plasmon_eV": 6.89, "interband_onset_eV": null, "reflectance_percent": {"450 nm": 54, "550 nm": 42, "633 nm": 48, "650 nm": 49}, "permittivity_at_633_nm": {"ε1": 10, "ε2": 19}, "dip_in_reflectance": {"wavelength_nm": 560, "reflectance_percent": 42}, "interband_ε2": {"0.5 eV": 18, "0.75 eV": 29, "1 eV": 35, "1.25 eV": 7.8, "1.5 eV": 12, "2 eV": 18, "3 eV": 29, "5 eV": 8.7}, "colour_CIELAB": {"L*": 73, "a*": 6, "b*": -10, "C*": 11}, "sunlight_absorbed_by_an_opaque_piece_percent": 50, "daylight_through_a_10_nm_film_percent": 26, "absorption_of_a_small_sphere_in_water_um2_per_um3": {"400 to 700 nm": 7.1, "700 to 1350 nm": 5.0}, "mean_interband_ε2_from_800_to_2500_nm": 21}, "ground_state": {"method": "r²SCAN", "program": "dft", "energy_above_hull_meV_per_atom": 31, "magnetic_order": "none"}, "notes_on_the_results": {"notes": ["The mean ε₁ first rises through zero at 0.54 eV, but with an ε₂ of 29 that is too damped to count as a plasmon. The lowest zero that is sharp, or has little loss, is the plasmon at 6.89 eV.", "Up to 8 eV, the mean ε₂ of the transitions between bands has local peaks of 35 at 0.9 eV, 20 at 1.8 eV, 32 at 3.2 eV and 5.8 at 7.6 eV. It is already over 1 at 0.3 eV, the lowest energy that is looked at, so no onset is given. A clear window, in which it stays under 1 just above the plasmon, is looked for only where the plasmon lies under 5 eV.", "Between 0.5 and 5 eV, a small sphere of it in water absorbs with its most prominent peak at 1.20 eV, where its cross-section for each volume is 12 μm² per μm³ and ε is −0.37 + 10i. By 5 eV that cross-section has risen further, to 58. The sphere's plasmon needs ε₁ near −3.5 and a small ε₂.", "The remaining notes are on the crystal's structure and ground state.", "The crystal lies 31 meV per atom above another structure of this formula, one from OQMD in space group I4/mmm."]}, "run_times": {"this_property": ["r²SCAN single point with independent-particle optics (4 atoms, 1,024 k-points, 66 bands, k·p interpolation between the k-points): 23 s on 4 vCPUs (AMD EPYC)."]}}